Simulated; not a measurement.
{"formula": "KCeZnSe3", "space_group": "Cmcm", "property": "relaxed structure and formation energy", "method": {"name": "r²SCAN+rVV10", "program": "dft", "known_error": "On compounds with a large volume per atom in our tests, it missed measured formation enthalpies by 0.06 eV per atom and volumes by 1.7% on average. Its competing phases and elements may have used any of our builds. Put on one zero, their energies agreed within 0.13 meV per atom in nine of ten, but about one magnetic run in fifty ended in another state."}, "notes": ["A learned potential took the relaxation's first steps, and DFT finished it. No distortion of lower symmetry was looked for, except any that an order of spins or orbitals brings, so the crystal may be unstable against one.", "The hull is built from a list of measured and predicted phases of these elements, in the same method. Most of those were relaxed by a learned potential and then loosely by DFT, which in a few left the potential's cell as it was.", "A label such as Se1 counts that element's sites, in the structure's order.", "The formation energy is relative to bcc K, fcc Ce, hcp Zn and trigonal Se.", "Our list of phases has no other structure of this formula, so none was compared.", "r²SCAN leaves the 4f electron of trivalent Ce at the Fermi level, which can make an insulator a metal. A partly filled 4f shell has several states in r²SCAN, and a calculation can end in one that is up to 0.1 eV per atom above the lowest.", "Its gap is called direct or indirect in the zone of the magnetic cell, which is twice as large as the crystal's primitive cell and folds its bands.", "r²SCAN+rVV10 can choose the wrong magnetic order, or give one to a crystal that really has none.", "The moment on Ce is the spin alone, without the orbital moment, which opposes the spin and is usually larger."], "caution": "Some of these results are doubtful; see the notes after them.", "values": {"formation_energy_eV_per_atom": -1.602, "energy_above_hull_meV_per_atom": 26, "cohesive_energy_eV_per_atom": 4.11, "band_gap_eV": 1.05, "gap_is_direct": true, "least_direct_gap_eV": 1.05, "density_g_per_cm3": 4.68, "volume_Å3_per_atom": 28.48, "magnetic_order": "antiferromagnetic", "kind_of_order_is_decided_in_this_method": false, "net_moment_μB_per_formula_unit": 0.0, "dimensions_of_bonding": 3, "is_polar": false, "nearest_neighbours_Å": {"Zn–Se": 2.43, "Ce–Se": 2.96, "K–Se": 3.33}, "neighbours": {"K": "8 Se (2 at 3.33, 4 at 3.39 and 2 at 3.99 Å) and 2 Zn at 3.74 Å [1 more Se at 4.56 Å]", "Ce": "6 Se (4 at 2.96 and 2 at 2.98 Å) [CeSe₆ octahedron, angles 87 to 93°]", "Zn": "4 Se (2 at 2.43 and 2 at 2.58 Å) [ZnSe₄ tetrahedron]", "Se1": "2 Zn at 2.58 Å (110° apart), 2 Ce at 2.98 Å and 2 K at 3.33 Å", "Se2": "1 Zn at 2.43 Å, 2 Ce at 2.96 Å and 3 K (2 at 3.39 and 1 at 3.99 Å)"}, "shortest_distances_of_other_pairs_Å": {"Ce–Zn": 3.58}, "lowest_mixture_of_other_formulas": [{"formula": "KCeSe2", "space_group": "R-3m", "share_of_atoms": 0.667, "formation_energy_eV_per_atom": -2.028, "structure_is_by_analogy": true}, {"formula": "ZnSe", "space_group": "F-43m", "share_of_atoms": 0.333, "formation_energy_eV_per_atom": -0.828, "structure_is_from": "the Materials Project"}], "energy_above_that_mixture_meV_per_atom": 26}, "structure": {"cell": {"a": 4.234, "b": 14.258, "c": 11.321}, "sites": [["K", "4c", 0, 0.2542, 0.25], ["Ce", "4a", 0, 0, 0], ["Zn", "4c", 0, 0.5381, 0.25], ["Se", "4c", 0, 0.9343, 0.25], ["Se", "8f", 0, 0.3668, 0.5723]], "relaxed_in": "r²SCAN+rVV10", "before_relaxation": {"source": "a calculated one from the Open Quantum Materials Database", "space_group": "Cmcm", "cell": {"a": 4.269, "b": 14.808, "c": 11.491}, "sites": [["K", "4c", 0, 0.2529, 0.25], ["Ce", "4a", 0, 0, 0], ["Zn", "4c", 0, 0.5372, 0.25], ["Se", "4c", 0, 0.9339, 0.25], ["Se", "8f", 0, 0.3688, 0.5734]]}}, "notes_on_the_results": {"notes": ["Through its 6 Se, Ce shares edges with 2 Ce and 4 Zn, and corners with 2 Ce (Ce–Se–Ce 143°). Through its 4 Se, Zn shares edges with 4 Ce, and corners with 2 Zn (Zn–Se–Zn 110°). That count leaves out K.", "The magnetic order is undecided, since the lowest states are too close to rank with confidence.", "The gap depends on the order: in r²SCAN+rVV10 and on the same k-points, another state, with a net moment of 1.0 μB per formula unit, has a gap that is 0.12 eV narrower.", "Beside the open 4f shell of trivalent Ce, the gap in r²SCAN+rVV10 usually opens at the 4f levels, and one of this size was typically a third of HSE06's in our tests."]}, "run_times": {"relaxation_and_ground_state": ["The learned potential PET-MAD, first guess at the structure, which DFT may not use (12 atoms): 20 s on 4 vCPUs (AMD EPYC).", "r²SCAN+rVV10 single point, 3 runs (12 atoms, spin-polarised): from 41 s (48 k-points, light settings) to 7.8 min (24 k-points) on 4 vCPUs, summing to 9.2 min.", "r²SCAN+rVV10 single point, 9 runs (spin-polarised): from 22 s (12 atoms, 128 k-points, light settings) to 5.4 min (24 atoms, 24 k-points, light settings) on 16 vCPUs, summing to 16 min.", "r²SCAN+rVV10 relaxation (12 atoms, 81 k-points, spin-polarised, 7 steps): 2.9 min on 16 vCPUs (Intel Xeon).", "r²SCAN+rVV10 single point (12 atoms, 48 k-points, light settings): 6 s on 4 vCPUs (AMD EPYC).", "r²SCAN+rVV10 single point, 5 runs (spin-polarised): from 17 s (24 atoms, 24 k-points, light settings) to 2.1 min (48 atoms, 32 k-points, light settings) on 16 vCPUs, summing to 5.1 min.", "r²SCAN+rVV10 single point with band energies, 2 runs (24 atoms, 72 k-points, spin-polarised): 91 s (bands at 68 k-points) and 2.5 min (bands at 40 k-points) on 16 vCPUs.", "Together these used 8.1 vCPU-hours."]}}